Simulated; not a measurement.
{"property": "capture of carriers at a defect's level", "host": "α-quartz SiO₂", "formula": "SiO2", "space_group": "P3_221", "defect": "As on a site of Si next to an interstitial O", "symbol": "As_Si–O_i", "level": "(-2/-3)", "method": "Every value is calculated by DFT, and not measured, in our plane-wave PAW DFT code. Each is under its method's name: the screened hybrid HSE06; DD-r²SCAN, which is r²SCAN with a share of 1/ε∞ = 0.417 of unscreened exact exchange; the middle-range hybrid HISS; or plain r²SCAN, whose gap is too narrow. The cell has 144 sites, on r²SCAN's lattice, with one mean-value k-point and smooth cutoffs centred on 510 eV (HSE06 and HISS) and 540 eV (DD-r²SCAN and r²SCAN). Each charge's start came from a search of many sites, shapes and spins in r²SCAN and HSE06, on an earlier build. HSE06 relaxed those starts. To find two states that a downhill path joins, one charge's structure is then given the other charge and relaxed. Each method relaxed both states at those spins, and followed each along the line through the minima, with closed shells kept unpolarised. Lower electronic states were searched for at both minima's structures, and not at the other points. The points take a looser SCF tolerance than the default, which moved a test's energy by under 0.2 meV. Where the carrier leaves its orbital on the defect, the difference of the two curves is extended as a straight line. Levels have Kumagai and Oba's correction (Phys. Rev. B 89, 195205), and count from that method's own band edges. The ions beyond the cell are added, as a second vibration that a point charge displaces, to the relaxation energies, Huang–Rhys factors, light, barriers and cross-sections. Cross-sections follow Alkauskas, Yan and Van de Walle (Phys. Rev. B 90, 075202), on each method's anharmonic curves. All take HSE06's electron–phonon coupling with the bands within 26 meV of the edge, uncorrected for the cell's charge, and a point charge's Sommerfeld factor at HSE06's harmonic mean mass. That analysis is by our own code. There is no spin–orbit coupling, dispersion term, vibrational entropy or narrowing of the gap by vibrations.", "lab_check": {"result": "This kind missed most of the marks that were set before it was compared with measurements. Only its levels passed. The figures are HSE06's, mostly for Si, Ge and GaN, and no gate oxide or silicon nitride was checked.", "levels": "Passed in HSE06 and DD-r²SCAN, and missed in the other two. 55 of 57 were found, and missed by 0.13 eV on average (10% of the gap), and by up to 0.67. DD-r²SCAN's missed by 0.13, HISS's by 0.18 and r²SCAN's by 0.28. Differences within a host missed by 0.14 eV, which is 90% of their mean size, though those over 0.2 eV had the right sign in 93% of pairs. The only three in oxides (Ga₂O₃ and ZnO) were all about 0.4 eV too shallow (34 to 71% of their depth). HSE06's gaps of GaN and AlN are 8% too narrow, and the other hybrids' 5 to 16% too wide. Oxides' gaps may be further off.", "relaxation_energies": "Missed. 20 were too large by 0.17 eV on average (53% of the measured mean), as an offset and not a factor, and the other hybrids' were larger still. In GaN about 0.07 eV of that comes from how the measured ones are defined. Changes within a host were good to 28%, and those over 0.1 eV had the right sign in 96% of pairs. Ten phonon energies were 37% too low, largely as they leave out the ions beyond the cell.", "light": "Missed. All 16 energies were too low, by 0.45 eV on average (17%; DD-r²SCAN's missed by 12% and HISS's by 11%) and by up to 1.3 in ZnO, though changes over 0.2 eV within a host all had the right sign. Ten widths in GaN were within 11% on average, but their order was unreliable.", "cross_sections": "Missed badly. 30 of 44 got a value. The 16 that release under three times their relaxation energy were off by a median factor of 10, and by up to 10⁵. The other 14 were off by a median factor of about 6,000, and by up to 10¹⁰ or more, nearly all too low, as were all 7 at attractive centres.", "barriers": "Missed. The cross-sections' own had a value for only 11, which missed by 0.02 eV on average, or as much as their size. Of the 16 classical barriers on the curves, 8 were under 0.1 eV, and the rest were 0.12 to 2.3 eV. So a high barrier or a small cross-section here doesn't show that the real capture is slow."}, "known_error": "A random sample, of 69 levels of 25 defects, was repeated in HSE06 in a cell about twice as large, at one k-point. In gaps over 2 eV the levels moved by 0.3% of the gap on average, the relaxation energies by 1.5% of their mean and the barriers by 5% of theirs. In narrower gaps those were 1.3%, 7% and 27%, the last mostly in a few cases. Cross-sections typically moved under twofold, but at worst by over 10⁵ (in Ge). By the later, fuller set of those repeats, about one in nine distances between the minima, and one in seven Huang–Rhys factors, moved by 10% or more. Searching 26 crossings in all coordinates changed their barriers by about 20% of their mean, and lowered 5 by over 0.1 eV. In a small cell, VASP's HSE06 repeated 172 sums of the two relaxation energies to 0.3% of their mean in the wider gaps, and to 0.5% in the narrower. In one more it ended in another electronic state, and was 55% higher. A barrier that rests on an extended curve is rough. Searching 61 defects again, with three times the random moves, found a lower state at 7 of their 183 stable charges (4%).", "definitions": "Q is the mass-weighted distance along the straight line from the higher charge's minimum (x = 0) to the lower's (x = 1). A charge's relaxation energy is its energy at the other's structure above its own minimum. Its phonon energy is from the cell's curvature along Q about that minimum, and its Huang–Rhys factor counts the phonons in its relaxation. A barrier on the curves is the least classical energy at which the two states meet, with the carrier at its band's edge. Tunnelling or a crossing off the line can make a real activation energy far lower, and a repulsive centre's field adds to it. Marcus's is (released − λ)²/4λ, for the mean relaxation energy λ, where the two are within twofold. A capture is inverted if it releases more than the final charge's relaxation energy. Light's energies are vertical ones, between the level and that band's edge. They're given where they lie in the gap and both charges keep the carrier on the defect, and don't show that it glows. A width is at half height, for a Gaussian. It takes one vibration along the line for all those in the cell, and so is narrower than they would give wherever soft and stiff ones both take part. A cross-section is for direct capture by many phonons alone, into one final structure, and is the coefficient over √(3kT/m), with the density-of-states mass. It leaves out capture through excited or hydrogen-like states, other vibrations, Auger capture and light, so a real one can be far larger. The carrier is taken to be in its band, though many oxides trap holes by themselves. A host's atom between the sites, with an empty site beside it, has sometimes just swung aside by about 1 Å, with its bonds whole. A small v is a vacancy.", "notes_with_values_in_HSE06_unless_they_name_another_method": ["Some of these results are doubtful; see the notes after them."], "band_gap_eV": {"HSE06": 7.82, "DD-r²SCAN": 10.58, "HISS": 8.97, "r²SCAN": 6.61}, "level_above_valence_band_eV": {"HSE06": 6.47, "DD-r²SCAN": 8.4, "HISS": 7.24, "r²SCAN": 5.64}, "distance_between_the_minima_u½Å": {"HSE06": 6.04, "DD-r²SCAN": 6.8, "HISS": 6.49, "r²SCAN": 5.98}, "longest_move_of_an_atom_Å": {"HSE06": 0.62, "DD-r²SCAN": 0.68, "HISS": 0.66, "r²SCAN": 0.62}, "part_of_each_relaxation_energy_from_ions_beyond_the_cell_eV": 0.33, "states": [{"charge": -2, "net_spin_μB": 1, "structure_in_HSE06": "One O lies between the sites, with 1 Si at 1.74 Å and 1 As at 1.78 Å. One As lies 0.40 Å from a 4-fold site of Si, with 5 O at 1.78 to 1.99 Å. One O lies between the sites, with 1 Si at 1.69 Å and 1 As at 1.83 Å. A 2-fold site of O is empty, 1.40 Å from the O, 1.28 Å from the As and 1.02 Å from the O.", "relaxation_energy_eV": {"HSE06": 1.87, "DD-r²SCAN": 2.3, "HISS": 2.16, "r²SCAN": 1.72}, "phonon_energy_meV": {"HSE06": 30, "DD-r²SCAN": 33, "HISS": 32, "r²SCAN": 29}, "Huang_Rhys_factor": {"HSE06": 53.0, "DD-r²SCAN": 63.0, "HISS": 60.0, "r²SCAN": 50.0}}, {"charge": -3, "net_spin_μB": 0, "structure_in_HSE06": "One O lies between the sites, with 1 Si at 1.73 Å and 1 As at 1.75 Å. One As lies 0.45 Å from a 4-fold site of Si, with 3 O at 1.75 to 1.88 Å. One O lies between the sites, with 2 Si at 1.67 to 1.77 Å. A 2-fold site of O is empty, 1.19 Å from the O, 1.23 Å from the As and 1.49 Å from the O.", "relaxation_energy_eV": {"HSE06": 2.29, "DD-r²SCAN": 2.65, "HISS": 2.58, "r²SCAN": 2.08}, "phonon_energy_meV": {"HSE06": 38, "DD-r²SCAN": 38, "HISS": 39, "r²SCAN": 37}, "Huang_Rhys_factor": {"HSE06": 54.0, "DD-r²SCAN": 63.0, "HISS": 61.0, "r²SCAN": 50.0}}], "electron_capture": {"reaction": "As_Si–O_i(-2) + e⁻ → As_Si–O_i(-3)", "centre": "repulsive", "energy_released_eV": {"HSE06": 1.35, "DD-r²SCAN": 2.18, "HISS": 1.73, "r²SCAN": 0.96}, "barrier_on_the_curves_eV": {"DD-r²SCAN": 0.05}, "Marcus's_barrier_eV": {"HSE06": 0.06, "DD-r²SCAN": 0.01, "HISS": 0.04, "r²SCAN": 0.12}, "absorbed_light_that_frees_the_carrier_eV": {"HSE06": 3.22, "DD-r²SCAN": 4.49, "HISS": 3.89, "r²SCAN": 2.69}, "doubts_on_the_cross_section": "A point charge overstates the repulsion of so heavy or weakly screened a carrier.", "direct_multiphonon_cross_section_at_300_K_cm²": {"HSE06": 2.5e-24, "DD-r²SCAN": 2.6e-22, "HISS": 1e-23, "r²SCAN": "under 1e-24"}, "its_range_among_the_hybrids_in_decades": 2.0, "in_HSE06": {"coupling_eV_per_u½Å": 0.034, "coupling_taken_at": "As_Si–O_i(-3)", "Sommerfeld_factor_at_300_K": 1.3e-08, "coefficient_at_300_K_cm³_per_s": 4.2e-17, "cross_section_cm²": {"150 K": "under 1e-24", "450 K": 1.2e-22}}}, "hole_capture": {"reaction": "As_Si–O_i(-3) + h⁺ → As_Si–O_i(-2)", "centre": "attractive", "energy_released_eV": {"HSE06": 6.47, "DD-r²SCAN": 8.4, "HISS": 7.24, "r²SCAN": 5.64}, "barrier_on_the_curves_eV": {"HSE06": "over 2.5", "DD-r²SCAN": "over 2.5", "HISS": "over 2.5", "r²SCAN": "over 2.5"}, "Marcus's_barrier_eV": {"HSE06": 2.31, "DD-r²SCAN": "over 2.5", "HISS": "over 2.5", "r²SCAN": 1.84}, "emitted_light_eV": {"HSE06": 4.6, "DD-r²SCAN": 6.09, "HISS": 5.08, "r²SCAN": 3.92}, "its_width_at_0_K_eV": {"HSE06": 0.54, "DD-r²SCAN": 0.55, "HISS": 0.55, "r²SCAN": 0.53}, "doubts_on_the_cross_section": "In HSE06 the capture releases over three times its relaxation energy, where one vibration gives far too little, and other routes usually take over. An attractive centre often captures much faster through its hydrogen-like states.", "direct_multiphonon_cross_section_at_300_K_cm²": {"HSE06": "under 1e-24", "DD-r²SCAN": "under 1e-24", "HISS": "under 1e-24", "r²SCAN": "under 1e-24"}, "in_HSE06": {"coupling_eV_per_u½Å": 0.011, "coupling_taken_at": "As_Si–O_i(-2)", "Sommerfeld_factor_at_300_K": 190.0}}, "agreement_between_methods": {"the_level_lies": {"in the gap's upper half": "HSE06, DD-r²SCAN, HISS and r²SCAN"}, "the_lower_barrier_on_the_curves_is": {"the electron's": "HSE06, DD-r²SCAN, HISS and r²SCAN"}, "the_electron's_capture_is": {"not inverted": "HSE06, DD-r²SCAN, HISS and r²SCAN"}, "the_hole's_capture_is": {"inverted": "HSE06, DD-r²SCAN, HISS and r²SCAN"}, "range_of_λ_among_the_hybrids_as_percent_of_its_mean": 17}, "atoms_in_HSE06": {"orbital_that_takes_the_carrier": "By Löwdin's projections at x = 0.5 and one k-point, which can make like atoms differ, it has 38% on As1 (mostly s), 18% on O5 (mostly p), 12% on O2 (mostly p), 11% on O1 (mostly p) and 10% on O4 (mostly p), and 0% on the half of the atoms that is furthest from the defect.", "bonds_and_near_distances_that_change_most_Å_from_-2_to_-3": ["Si2–O2 2.630 → 1.773", "O5–As1 1.985 → 2.494", "As1–O2 1.829 → 2.335", "Si2–Si1 2.955 → 2.578", "O7–Si2 1.636 → 1.746", "Si2–O6 1.587 → 1.662"], "columns": "atom | place at x = 0, in Å from the defect's middle | move to x = 1, in Å | moments at x = 0 and 1, in μB | Bader charges likewise", "nearest_atoms": ["O1 | 0.88 -0.58 -0.70 | -0.03 0.03 0.26 | 0.11 0.00 | -1.41 -1.44", "As1 | -0.44 0.61 -0.66 | 0.01 0.01 0.06 | 0.38 0.00 | 2.37 1.94", "O2 | -0.58 -0.06 1.03 | -0.14 -0.47 0.37 | 0.10 0.00 | -1.44 -1.63", "Si1 | 0.55 -1.31 0.86 | 0.02 -0.20 0.13 | 0.01 0.00 | 3.33 3.33", "O3 | -1.72 -0.45 -1.37 | 0.01 -0.01 0.00 | 0.00 0.00 | -1.50 -1.51", "O4 | -0.05 1.23 -2.45 | 0.21 -0.09 0.13 | 0.14 0.00 | -1.49 -1.52", "O5 | -1.88 1.93 -0.33 | -0.39 0.36 -0.12 | 0.15 0.00 | -1.48 -1.59", "O6 | -0.19 -2.04 2.26 | 0.19 -0.39 0.09 | 0.01 0.00 | -1.65 -1.65", "Si2 | -1.64 -1.69 2.81 | 0.20 0.06 -0.20 | 0.00 0.00 | 3.34 3.34", "O7 | -2.16 -3.03 3.59 | 0.08 0.06 -0.08 | 0.00 0.00 | -1.68 -1.66"]}, "curves_in_HSE06": {"columns": "x | Q in u½Å | the cell's energy in eV above its own minimum, of As_Si–O_i(-2) | of As_Si–O_i(-3). Brackets mark a point that the curve leaves out, as one charge's electrons are changing their state there or before it, and a dash one that wasn't obtained.", "points": ["-0.61 | -3.70 | 2.651 | (5.833)", "-0.48 | -2.90 | 1.444 | (4.511)", "-0.34 | -2.06 | 0.638 | 3.499", "-0.21 | -1.30 | 0.224 | 2.815", "0.00 | 0.00 | 0.000 | 1.962", "0.17 | 1.01 | 0.092 | 1.469", "0.33 | 2.01 | 0.307 | 1.066", "0.50 | 3.02 | 0.577 | 0.710", "0.67 | 4.02 | 0.860 | 0.388", "0.83 | 5.03 | 1.157 | 0.123", "1.00 | 6.04 | 1.539 | 0.000", "1.19 | 7.19 | 2.324 | 0.286", "1.27 | 7.64 | 2.849 | 0.635", "1.37 | 8.25 | 3.892 | 1.461", "1.45 | 8.78 | 5.279 | 2.678"]}, "host_crystal": {"primitive_cell_Å": ["4.9192 0.0000 0.0000", "-2.4596 4.2602 0.0000", "0.0000 0.0000 5.4160"], "supercell_matrix": [[-2, 1, 0], [-2, -3, 0], [2, 1, 2]], "nearest_image_Å": 13, "means_over_directions_in_r²SCAN": {"optical_permittivity": 2.4, "static_permittivity": 4.5, "mean_longitudinal_optical_phonon_meV": 124}, "masses_of_one_band_and_valley_in_HSE06": {"electron": {"density_of_states": 0.49, "harmonic_mean": 0.49}, "hole": {"density_of_states": 4.2, "harmonic_mean": 3.0}}}, "notes_on_the_results": {"notes_with_values_in_HSE06_unless_they_name_another_method": ["As_Si–O_i(-2) is never the lowest charge (a negative U), by at least 0.45 eV: -1 and -3 are equal at 6.68 eV from the valence band's edge.", "This As_Si–O_i(-3) lies 0.24 eV above the lowest that was found at that charge, and so is metastable. The level between the two charges' lowest states is at 6.23 eV from the valence band's edge.", "In the search for starts this pair at -3 lay above its separated parts at every Fermi level, so there it isn't bound, and would last only while they can't move.", "In HSE06, DD-r²SCAN, HISS and r²SCAN the charge correction of As_Si–O_i(-3) is large or fits poorly, so the level is less sure.", "In HSE06, DD-r²SCAN, HISS and r²SCAN an atom moves by over 0.6 Å, so one straight vibration describes the change only roughly.", "A level that involves a strongly relaxed state can depend on the cell. "]}, "run_times": ["HSE06 relaxation and search for lower electronic states in our DFT code, 4 runs (145 atoms): 17 to 25 s each on one H100.", "HSE06 in our DFT code: both charges' relaxations, the points of both curves, and the searches for lower electronic states (145 atoms): 134 s on one H100.", "HSE06 relaxation of the perfect supercell, and band edges in the primitive cell, in our DFT code (144 atoms): 15 s on one H200.", "HSE06 electron–phonon couplings with the band edges in our DFT code (145 atoms): 115 s on one H100.", "DD-r²SCAN in our DFT code: both charges' relaxations, the points of both curves, and the searches for lower electronic states (145 atoms): 206 s on one H100.", "DD-r²SCAN relaxation of the perfect supercell, and band edges in the primitive cell, in our DFT code (144 atoms): 14 s on one H200.", "HISS in our DFT code: both charges' relaxations, the points of both curves, and the searches for lower electronic states (145 atoms): 202 s on one H100.", "HISS relaxation of the perfect supercell, and band edges in the primitive cell, in our DFT code (144 atoms): 24 s on one H200.", "r²SCAN in our DFT code: both charges' relaxations, the points of both curves, and the searches for lower electronic states (145 atoms): 667 s on 32 vCPUs (Intel Xeon 6975P-C).", "r²SCAN relaxation of the perfect supercell, and band edges in the primitive cell, in our DFT code (144 atoms): 10 s on 32 vCPUs (AMD EPYC)."]}